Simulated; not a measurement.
{"formula": "BaCu2(PO4)2", "space_group": "P-1", "property": "relaxed structure and formation energy", "method": {"name": "r²SCAN+U (U = 3 eV on Cu)", "program": "dft", "known_error": "On oxides, oxysalts and halides of mono- and divalent Cu in our tests, each left out of the fit of its elements' energies, it missed measured formation enthalpies by 0.02 eV per atom on average. Its competing phases and elements may have used any of our builds. Put on one zero, their energies agreed within 0.13 meV per atom in nine of ten, but about one magnetic run in fifty ended in another state."}, "notes": ["A learned potential took the relaxation's first steps, and DFT finished it. No distortion of lower symmetry was looked for, except any that an order of spins or orbitals brings, so the crystal may be unstable against one.", "The hull is built from a list of measured and predicted phases of these elements, in the same method. Most of those were relaxed by a learned potential and then loosely by DFT, which in a few left the potential's cell as it was.", "The energies of the metals with a U, and of O₂, F₂ and Cl₂, each have a shift that is fitted to measured formation enthalpies.", "A label such as O1 counts that element's sites, in the structure's order.", "The formation energy is relative to bcc Ba, Cu's fitted energy, black P (measured enthalpies usually start from red P or else from white P, which lies higher) and O₂'s fitted energy.", "In our tests on ten oxides and oxychlorides of divalent Cu, the gap in r²SCAN with a U missed measured ones by 0.4 eV on average, and was from 1.0 too narrow to 0.4 too wide.", "r²SCAN+U can choose the wrong magnetic order, or give one to a crystal that really has none.", "With a U, an order of the d orbitals can distort a crystal far more than it really does."], "caution": "Some of these results are doubtful; see the notes after them.", "values": {"formation_energy_eV_per_atom": -2.275, "energy_above_hull_meV_per_atom": 1, "band_gap_eV": 2.25, "gap_is_direct": false, "least_direct_gap_eV": 2.27, "density_g_per_cm3": 4.7, "volume_Å3_per_atom": 12.35, "magnetic_order": "antiferromagnetic", "kind_of_order_is_decided_in_this_method": true, "net_moment_μB_per_formula_unit": 0.0, "dimensions_of_bonding": 3, "is_polar": false, "nearest_neighbours_Å": {"P–O": 1.51, "Cu–O": 1.94, "Ba–O": 2.78}, "neighbours": {"Ba": "12 O at 2.78 to 3.32 Å", "Cu": "6 O (4 at 1.94 to 1.98 and 2 at 2.43 to 2.53 Å) and 2 Cu at 2.75 and 2.79 Å [CuO₆ octahedron, uneven bonds, angles 80 to 104°]", "P": "4 O (1 at 1.51, 2 at 1.55 and 1 at 1.57 Å)", "O1 and O2": "1 P at 1.55 Å, 2 Cu (1 at 1.94 and 1 at 2.43 to 2.53 Å) and 1 Ba at 3.01 to 3.10 Å", "O3": "1 P at 1.51 Å and 3 Ba (1 at 2.78, 1 at 2.89 and 1 at 3.00 Å)", "O4": "1 P at 1.57 Å, 2 Cu at 1.98 Å and 1 Ba at 3.32 Å"}, "shortest_distances_of_other_pairs_Å": {"Ba–P": 3.48}, "lowest_mixture_of_other_formulas": [{"formula": "BaCuP2O7", "space_group": "P-1", "share_of_atoms": 0.846, "formation_energy_eV_per_atom": -2.542, "structure_is_from": "the Materials Project"}, {"formula": "CuO", "space_group": "C2/c", "share_of_atoms": 0.154, "formation_energy_eV_per_atom": -0.813, "structure_is_from": "the Materials Project"}], "energy_above_that_mixture_meV_per_atom": 1}, "structure": {"cell": {"a": 4.758, "b": 4.821, "c": 8.106, "alpha": 87.58, "beta": 75.4, "gamma": 63.53}, "sites": [["Ba", "1a", 0, 0, 0], ["Cu", "2i", 0.3281, 0.8142, 0.4903], ["P", "2i", 0.1768, 0.3987, 0.2751], ["O", "2i", 0.1442, 0.7193, 0.326], ["O", "2i", 0.1581, 0.6036, 0.668], ["O", "2i", 0.3, 0.3355, 0.0826], ["O", "2i", 0.4228, 0.135, 0.3609]], "relaxed_in": "r²SCAN+U (U = 3 eV on Cu)", "before_relaxation": {"source": "a calculated one from the Open Quantum Materials Database", "space_group": "R-3", "cell": {"a": 4.81, "c": 22.977}, "sites": [["Ba", "3a", 0, 0, 0], ["Cu", "6c", 0, 0, 0.1698], ["P", "6c", 0, 0, 0.4241], ["O", "6c", 0, 0, 0.3578], ["O", "18f", 0.0099, 0.3123, 0.554]]}}, "notes_on_the_results": {"notes": ["The crystal's relaxation began in space group R-3 with 13 atoms in the primitive cell, and didn't keep that symmetry.", "Through its 12 O, Ba shares faces with 2 Cu, edges with 6 Ba and 6 P, and corners with 6 Cu. Through its 6 O, Cu shares a face with 1 Ba, edges with 3 Cu, and corners with 3 Ba and 6 P. Through its 4 O, P shares edges with 3 Ba, and corners with 6 Cu.", "Another structure of this formula, one from the Materials Project in space group P-1 too but with its atoms arranged differently, lies 8 meV per atom above the crystal.", "Occupations of the d shells' natural orbitals, out of 1 for each spin, with U = 3 eV on Cu: Cu, majority 1.00 × 3, 0.99 × 2 and minority 1.00 × 3, 0.99, 0.29.", "The electrons with a U may settle in several states, and this is the lowest that a search found in this cell. The orbitals with a U have less symmetry than the starting structure, and the atoms were free to follow.", "The band gap is indirect, from Γ to a point near k = (0.16, 0.11, 0.49). The least direct gap lies at Γ. Here k is in the reciprocal axes of the conventional cell."]}, "run_times": {"relaxation_and_ground_state": ["The learned potential PET-MAD, first guess at the structure, which DFT may not use (13 atoms): 17 s on 4 vCPUs (AMD EPYC).", "r²SCAN+U single point (13 atoms, 64 k-points, spin-polarised): 22 s on 4 vCPUs (AMD EPYC).", "r²SCAN+U search for the lowest filling of the orbitals, 3 runs (13 atoms, spin-polarised, light settings): from 17 s (18 k-points) to 3.0 min (25 k-points) on 4 vCPUs (AMD EPYC), summing to 3.9 min.", "r²SCAN+U single point, 17 runs (13 atoms): from 9 s (40 k-points, light settings) to 47 s (64 k-points, spin-polarised) on 4 vCPUs (AMD EPYC), summing to 7.8 min.", "r²SCAN+U single point, 21 runs (spin-polarised): from 8 s (26 atoms, 20 k-points, light settings) to 35 s (13 atoms, 256 k-points) on 16 vCPUs (AMD EPYC), summing to 5.1 min.", "r²SCAN+U relaxation, 4 runs (13 atoms, spin-polarised): from 12 s (75 k-points, 2 steps) to 30 s (64 k-points, 13 steps) on 16 vCPUs (AMD EPYC), summing to 81 s.", "r²SCAN+U single point with band energies, 2 runs (13 atoms, 256 k-points, spin-polarised): 31 s (bands at 22 k-points) and 61 s (bands at 230 k-points) on 16 vCPUs (AMD EPYC).", "Together these used 3.0 vCPU-hours."]}}